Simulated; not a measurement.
{"formula": "CdAlRhO4", "space_group": "P4_122", "property": "orbital make-up of the electronic states", "method": {"name": "r²SCAN, with Löwdin's projections of the states", "program": "our DFT code", "known_error": "In our tests on 61 crystals, our DFT code and VASP agreed within 0.05 eV on a centre and 1 point on a share nine times in ten, but another choice of orbitals often changes a share by 10 to 60% of itself, and typically moves a centre by 0.1 eV, or by 0.3 for an early metal's d and 0.7 for a metal's p."}, "notes": ["Our DFT code projects the states on free atoms' orbitals, made orthogonal by Löwdin's method, and our own script averages over energy, so counts and shares are approximate.", "A shell's centre is the mean energy of the middle 80% of its filled states, over all its element's atoms, and its marks are the means around their 10% and 90% points. Its count includes its share of the bonds, so a formally empty shell has one too.", "What a shell has below the lowest energy that is counted, as in the 2s bands of N, O and F, is left out, so its count can be short.", "In our tests against measurement (in arXiv:1505.05245 and arXiv:2007.11150), r²SCAN put the d states of Zn and Cd 1.6 to 3.2 eV too high.", "Energies are from the valence-band top, and states are counted down to −12 eV, or −17 for Cd 4d. A shell may have gaps between its marks, so its centre is a mean and needn't be a level. Weight in a distant band can pull a mark far out, and the centre too.", "The shares of the highest filled and the lowest empty state are means over any states that are degenerate with them. Those within 0.3 eV can differ, since a flatter band nearby can outweigh that state.", "The rest of the states lies in shells that aren't named, such as most elements' outer s, or in no orbital, as between the atoms. At the lowest empty state it is so large that the named shells are a poor description. Most metals' empty p shells aren't projected on, so their neighbours' counts and shares take in part of that weight.", "The remaining notes are on the crystal's structure and ground state.", "The gap of an oxide of Zn, Cd, In or tetravalent Sn in r²SCAN is often half the real one."], "values": {"filled_shells": {"Cd 4d": {"electrons_per_atom": 9.9, "centre_eV": -7.53, "lower_mark_eV": -8.1, "upper_mark_eV": -4.9}, "Al 3p": {"electrons_per_atom": 0.6, "centre_eV": -5.14, "lower_mark_eV": -7.3, "upper_mark_eV": -2.5}, "Rh 4d": {"electrons_per_atom": 7.4, "centre_eV": -1.81, "lower_mark_eV": -5.8, "upper_mark_eV": -0.1}, "O 2p": {"electrons_per_atom": 5.1, "centre_eV": -4.0, "lower_mark_eV": -6.8, "upper_mark_eV": -1.7}}, "shares_within_0.3_eV_of_the_valence_band_top_percent": {"Rh 4d": 72, "O 2p": 23, "Cd 4d": 1, "Al 3p": 1, "the rest": 3}, "shares_within_0.3_eV_of_the_conduction_band_bottom_percent": {"Rh 4d": 48, "O 2p": 20, "Al 3p": 5, "the rest": 27}, "shares_of_the_highest_filled_state_percent": {"Rh 4d": 74, "O 2p": 23, "Al 3p": 2, "Cd 4d": 1, "the rest": 1}, "shares_of_the_lowest_empty_state_percent": {"O 2p": 7, "Rh 4d": 1, "the rest": 92}}, "structure": {"cell": {"a": 6.059, "c": 8.548}, "sites": [["Cd", "4c", 0.2623, 0.2623, 0.375], ["Al", "4a", 0, 0.2315, 0], ["Rh", "4b", 0.5, 0.2311, 0], ["O", "8d", 0.0202, 0.2322, 0.775], ["O", "8d", 0.2341, 0.4427, 0.9871]], "relaxed_in": "r²SCAN", "starting_structure": "a calculated one from the Open Quantum Materials Database"}, "ground_state": {"method": "r²SCAN", "program": "our DFT code", "energy_above_hull_meV_per_atom": 0, "magnetic_order": "none"}, "run_times": {"this_property": ["Our DFT code, r²SCAN single point with density of states (28 atoms, 48 k-points, 567-point k-mesh for the density of states): 77 s on 16 vCPUs (Intel Xeon)."]}}